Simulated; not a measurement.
{"formula": "AgVO2(SeO3)", "space_group": "Pbcm", "property": "band gap", "method": {"name": "HSE06, without phonons or spin–orbit coupling, but for the values that name the coupling", "program": "dft", "known_error": "In our tests on nine compounds of Cu with an early transition metal, HSE06 was usually too wide, by 0.3 eV on average, and in two such oxides of Ag it was within 0.25."}, "notes": ["Coordinates of k are in the reciprocal axes of the conventional cell."], "values": {"band_gap_eV": 1.82, "gap_type": "direct", "valence_top_at": "Γ", "conduction_bottom_at": "Γ", "least_direct_gap_eV": 1.82, "band_gap_with_spin_orbit_eV": 1.79}, "structure": {"cell": {"a": 4.145, "b": 20.187, "c": 5.22}, "sites": [["Ag", "4d", 0.1274, 0.0171, 0.25], ["V", "4d", 0.0517, 0.6927, 0.25], ["Se", "4d", 0.3077, 0.3791, 0.25], ["O", "4c", 0.0403, 0.25, 0], ["O", "4d", 0.3882, 0.4607, 0.25], ["O", "4d", 0.4358, 0.6876, 0.25], ["O", "8e", 0.0384, 0.1196, 0.0046]], "relaxed_in": "r²SCAN", "starting_structure": "a calculated one from the Materials Project"}, "ground_state": {"method": "r²SCAN", "program": "dft", "energy_above_hull_meV_per_atom": 0, "band_gap_eV": 0.75, "magnetic_order": "none"}, "notes_on_the_results": {"notes": ["The valence bands are as high at a point near k = (0, 0, 0.14), to within 0.01 eV.", "The gap with spin–orbit coupling is HSE06's, less the 0.03 eV that the coupling takes from the gap in r²SCAN on this structure."]}, "run_times": {"this_property": ["HSE06 single point with band energies (32 atoms, 50 k-points, bands at 7 k-points): 68 s on 32 vCPUs (AMD EPYC).", "r²SCAN+SOC single point with band energies (32 atoms, 32 k-points, with a search for the band edges over many further k-points): 28 s on 16 vCPUs (AMD EPYC).", "Together these used 44 vCPU-minutes.", "Of these, the runs added for a study of the band edges with spin–orbit coupling (methods run: r²SCAN+SOC) used 7.5 vCPU-minutes.", "A calculation may also rest on runs that weren't added for it."]}}